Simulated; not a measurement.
{"formula": "Zr4AgC3", "space_group": "P6_3/mmc", "property": "optical response and colour of a metal", "method": {"name": "r²SCAN", "program": "dft", "known_error": "In our tests on 21 metals, its reflectance near 633 nm missed the measured one by 4 percentage points in the median, but by 19 to 28 in copper, TiN and AuAl₂, and in an earlier test by 38 in VN."}, "notes": ["The spectrum is that of independent particles, without local fields or spin–orbit coupling. The free electrons' damping isn't calculated, but taken as 0.1 eV. The transitions between bands are smeared by 0.1 eV, and their lifetimes, which would smooth peaks and dips, are left out.", "A reflectance is a flat surface's at normal incidence, and the colour is that of its mirror reflection in daylight. They and ε are means over polarisations. The film is free-standing and has that mean ε, and the sunlight is AM1.5G. The sphere is far smaller than the wavelength, and a value for a range is a mean over photon energy. The dip is the lowest clear local minimum from 390 to 750 nm, and its place is only rough.", "These are the figures of the magnetic order that is given, and can change much with that order. The plasma energy and colour can be far off if the moments are false.", "The lowest plasmon is taken as the first energy at which ε₁ rises through zero with an ε₂ under 2, or under 5 if that zero is sharp. The strongest peak of energy loss can lie far higher. Over 8 eV ε₁ often grazes zero, so the plasmon can be many eV wide, and another zero could have counted. Its energy hasn't been tested against measurement."], "caution": "The crystal's structure or ground state is in some doubt; see the notes after the results.", "structure": {"cell": {"a": 3.343, "c": 25.237}, "sites": [["Zr", "4e", 0, 0, 0.1565], ["Zr", "4f", "1/3", "2/3", 0.0519], ["Ag", "2c", "1/3", "2/3", 0.25], ["C", "2a", 0, 0, 0], ["C", "4f", "1/3", "2/3", 0.6104]], "relaxed_in": "r²SCAN", "starting_structure": "a guess, made by putting other elements into a structure that a learned potential had relaxed, and scaling its cell"}, "values": {"unscreened_plasma_energy_of_free_electrons_eV": 2.73, "least_unscreened_plasma_energy_over_polarisations_eV": 2.05, "polarisation_of_plasmon_and_onset": "across c", "lowest_plasmon_eV": 14.62, "interband_onset_eV": null, "reflectance_percent": {"450 nm": 40, "550 nm": 42, "633 nm": 46, "650 nm": 47}, "permittivity_at_633_nm": {"ε1": 1.5, "ε2": 15}, "dip_in_reflectance": {"wavelength_nm": 450, "reflectance_percent": 40}, "interband_ε2": {"0.5 eV": 50, "0.75 eV": 37, "1 eV": 36, "1.25 eV": 31, "1.5 eV": 19, "2 eV": 14, "3 eV": 13, "5 eV": 8.1}, "colour_CIELAB": {"L*": 72, "a*": 0, "b*": 2, "C*": 2}, "sunlight_absorbed_by_an_opaque_piece_percent": 48, "daylight_through_a_10_nm_film_percent": 32, "width_of_hyperbolic_range_eV": 0.0, "absorption_of_a_small_sphere_in_water_um2_per_um3": {"400 to 700 nm": 16, "700 to 1350 nm": 6.1}, "mean_interband_ε2_from_800_to_2500_nm": 34}, "ground_state": {"method": "r²SCAN", "program": "dft", "energy_above_hull_meV_per_atom": 42, "magnetic_order": "ferromagnetic", "kind_of_order_is_decided_in_this_method": false}, "notes_on_the_results": {"notes": ["The free electrons' plasma energy is 2.73 eV (3.0 across c and 2.0 along c). The plasmon is given for light polarised across c, where the crystal conducts best. That polarisation's ε₁ first rises through zero at 0.73 eV, but with an ε₂ of 41 that is too damped to count as a plasmon. The lowest zero that is sharp, or has little loss, is the plasmon at 14.62 eV.", "For light polarised across c, the ε₂ of the transitions between bands is already over 1 at 0.3 eV, the lowest energy that is looked at, so no onset is given. A clear window, in which it stays under 1 just above the plasmon, is looked for only where the plasmon lies under 5 eV.", "At 633 nm, depending on the polarisation, it reflects 43% across c and 52% along c, a contrast of 9 points.", "The absorption of a small sphere of it in water has no strong, clear peak between 0.5 and 5 eV, but rises to 48 μm² per μm³ by 5 eV. The sphere's plasmon needs ε₁ near −3.5 and a small ε₂.", "From 1.12 eV to 1.83 eV, ε₁ is negative for one polarisation and positive for another, and that is the widest of several such stretches. But to count as hyperbolic it has to be larger in size than ε₂ in both, and no such range is 0.05 eV wide. Within that stretch it comes nearest at 1.20 eV, where ε is −8.7 + 37i across c and 7.1 + 32i along c.", "The remaining notes are on the crystal's structure and ground state.", "The magnetic order is undecided, since a rougher run with opposed spins, which are slight within the atomic spheres, ended near or below parallel spins and wasn't followed up. DFT often gives a metal weak moments that the real one lacks, so this one's may not be real."]}, "run_times": {"this_property": ["r²SCAN single point with independent-particle optics (16 atoms, 450 k-points, 196 bands, k·p interpolation between the k-points, spin-polarised): 81 s on 16 vCPUs (AMD EPYC)."]}}